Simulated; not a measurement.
{"series": "A metal's adatom takes a ligand from the terrace and desorbs (the element that it takes: F; the atoms of that element that it already has: 0; its other ligands, which are O atoms: 3; the atoms of that element on the cell's terrace: 4)", "what_changes": "the metal and its face", "about": "These values are gathered from the members' own records, and the series may have further members that aren't given here. A pair of members is compared in the methods that have both. The methods disagree on it if two put it in opposite orders, each by more than any stated margin, and it's otherwise too close to tell if one is within that margin. Signs are counted likewise. A percentage is null where the mean size is within the margin. Agreement between methods doesn't show that they're right.", "quantities": [{"quantity": "the reaction energy of the ligand's uptake, to the lowest adsorbed product found, in eV", "methods_and_checks": [{"for": ["Re on Re(0001)", "Ru on Ru(0001)"], "about": "Plane-wave PAW DFT on slabs in the DFT code, with no zero-point terms. A learned potential proposed the structures, r²SCAN+rVV10 converged them, and any other method is a single point on those. This sort of step hasn't been checked against measurements. In a related check of 14 measured bonds of H, O, Cl and I atoms to metals, r²SCAN+rVV10 overbound by a mean 12% (28% in the four with a halogen), where RPBE erred by 5%. RPBE has no dispersion term, so can put a state that dispersion binds, as it does a large adsorbed molecule, far too high. The methods' agreement is therefore also counted without it."}, {"for": ["Ru on Ru(10-10)"], "about": "Plane-wave PAW DFT on slabs in the DFT code, with no zero-point terms. A learned potential proposed the structures, r²SCAN+rVV10 converged them, and any other method is a single point on those. This sort of step hasn't been checked against measurements. In a related check of 14 measured bonds of H, O, Cl and I atoms to metals, r²SCAN+rVV10 overbound by a mean 12% (28% in the four with a halogen), where RPBE erred by 5%. The methods' agreement is therefore also counted without them."}], "members": [{"member": "Re on Re(0001)", "note": "Its own record lists a doubt.", "r²SCAN+rVV10": 0.44, "rev-vdW-DF2": 0.32, "RPBE": 0.2}, {"member": "Ru on Ru(0001)", "note": "Its own record lists a doubt. One of its adsorbed product's ligands still sits in a hollow of the terrace.", "r²SCAN+rVV10": 0.41, "rev-vdW-DF2": 0.32, "RPBE": 0.49}, {"member": "Ru on Ru(10-10)", "note": "Its own record lists a doubt.", "r²SCAN+rVV10": -0.2, "rev-vdW-DF2": -0.16, "RPBE": -0.1}], "agreement": {"margin": 0.03, "rev-vdW-DF2 against r²SCAN+rVV10": {"on_each_member's_sign": {"agree": 3, "disagree": 0}, "on_each_pair's_order": {"agree": 2, "disagree": 0, "too_close_to_tell": 1}, "mean_difference": -0.0567, "mean_absolute_difference_as_percent_of_the_mean_size": 23.8, "mean_absolute_difference_in_changes_between_members_as_percent_of_their_mean_size": 25.0}, "RPBE against r²SCAN+rVV10": {"on_each_member's_sign": {"agree": 3, "disagree": 0}, "on_each_pair's_order": {"agree": 2, "disagree": 0, "too_close_to_tell": 1}, "mean_difference": -0.02, "mean_absolute_difference_as_percent_of_the_mean_size": 40.0, "mean_absolute_difference_in_changes_between_members_as_percent_of_their_mean_size": 53.1}}}, {"quantity": "the desorption energy of the lowest adsorbed product found, in eV", "methods_and_checks": [{"for": ["Re on Re(0001)", "Ru on Ru(0001)"], "about": "Plane-wave PAW DFT on slabs in the DFT code, with no zero-point terms. A learned potential proposed the structures, r²SCAN+rVV10 converged them, and any other method is a single point on those. This sort of step hasn't been checked against measurements. In a related check of 14 measured bonds of H, O, Cl and I atoms to metals, r²SCAN+rVV10 overbound by a mean 12% (28% in the four with a halogen), where RPBE erred by 5%. RPBE has no dispersion term, so can put a state that dispersion binds, as it does a large adsorbed molecule, far too high. The methods' agreement is therefore also counted without it."}, {"for": ["Ru on Ru(10-10)"], "about": "Plane-wave PAW DFT on slabs in the DFT code, with no zero-point terms. A learned potential proposed the structures, r²SCAN+rVV10 converged them, and any other method is a single point on those. This sort of step hasn't been checked against measurements. In a related check of 14 measured bonds of H, O, Cl and I atoms to metals, r²SCAN+rVV10 overbound by a mean 12% (28% in the four with a halogen), where RPBE erred by 5%. The methods' agreement is therefore also counted without them."}], "members": [{"member": "Re on Re(0001)", "note": "Its own record lists a doubt.", "r²SCAN+rVV10": 3.18, "rev-vdW-DF2": 2.66, "RPBE": 1.36}, {"member": "Ru on Ru(0001)", "note": "Its own record lists a doubt. One of its adsorbed product's ligands still sits in a hollow of the terrace.", "r²SCAN+rVV10": 5.63, "rev-vdW-DF2": 5.04, "RPBE": 3.18}, {"member": "Ru on Ru(10-10)", "note": "Its own record lists a doubt.", "r²SCAN+rVV10": 7.09, "rev-vdW-DF2": 6.42, "RPBE": 4.38}], "agreement": {"margin": 0.03, "all methods but RPBE": {"on_each_member's_sign": {"agree": 3, "disagree": 0}, "on_each_pair's_order": {"agree": 3, "disagree": 0}}, "all methods": {"on_each_member's_sign": {"agree": 3, "disagree": 0}, "on_each_pair's_order": {"agree": 3, "disagree": 0}}, "rev-vdW-DF2 against r²SCAN+rVV10": {"on_each_member's_sign": {"agree": 3, "disagree": 0}, "on_each_pair's_order": {"agree": 3, "disagree": 0}, "mean_difference": -0.593, "mean_absolute_difference_as_percent_of_the_mean_size": 11.2, "mean_absolute_difference_in_changes_between_members_as_percent_of_their_mean_size": 3.8}, "RPBE against r²SCAN+rVV10": {"on_each_member's_sign": {"agree": 3, "disagree": 0}, "on_each_pair's_order": {"agree": 3, "disagree": 0}, "mean_difference": -2.33, "mean_absolute_difference_as_percent_of_the_mean_size": 43.9, "mean_absolute_difference_in_changes_between_members_as_percent_of_their_mean_size": 22.8}}}, {"quantity": "the reaction energy, to the product in the gas, in eV", "methods_and_checks": [{"for": ["Re on Re(0001)", "Ru on Ru(0001)"], "about": "Plane-wave PAW DFT on slabs in the DFT code, with no zero-point terms. A learned potential proposed the structures, r²SCAN+rVV10 converged them, and any other method is a single point on those. This sort of step hasn't been checked against measurements. In a related check of 14 measured bonds of H, O, Cl and I atoms to metals, r²SCAN+rVV10 overbound by a mean 12% (28% in the four with a halogen), where RPBE erred by 5%. RPBE has no dispersion term, so can put a state that dispersion binds, as it does a large adsorbed molecule, far too high. The methods' agreement is therefore also counted without it."}, {"for": ["Ru on Ru(10-10)"], "about": "Plane-wave PAW DFT on slabs in the DFT code, with no zero-point terms. A learned potential proposed the structures, r²SCAN+rVV10 converged them, and any other method is a single point on those. This sort of step hasn't been checked against measurements. In a related check of 14 measured bonds of H, O, Cl and I atoms to metals, r²SCAN+rVV10 overbound by a mean 12% (28% in the four with a halogen), where RPBE erred by 5%. The methods' agreement is therefore also counted without them."}], "members": [{"member": "Re on Re(0001)", "note": "Its own record lists a doubt.", "r²SCAN+rVV10": 3.62, "rev-vdW-DF2": 2.98, "RPBE": 1.55}, {"member": "Ru on Ru(0001)", "note": "Its own record lists a doubt. One of its adsorbed product's ligands still sits in a hollow of the terrace.", "r²SCAN+rVV10": 6.04, "rev-vdW-DF2": 5.36, "RPBE": 3.67}, {"member": "Ru on Ru(10-10)", "note": "Its own record lists a doubt.", "r²SCAN+rVV10": 6.89, "rev-vdW-DF2": 6.26, "RPBE": 4.27}], "agreement": {"margin": 0.03, "all methods but RPBE": {"on_each_member's_sign": {"agree": 3, "disagree": 0}, "on_each_pair's_order": {"agree": 3, "disagree": 0}}, "all methods": {"on_each_member's_sign": {"agree": 3, "disagree": 0}, "on_each_pair's_order": {"agree": 3, "disagree": 0}}, "rev-vdW-DF2 against r²SCAN+rVV10": {"on_each_member's_sign": {"agree": 3, "disagree": 0}, "on_each_pair's_order": {"agree": 3, "disagree": 0}, "mean_difference": -0.65, "mean_absolute_difference_as_percent_of_the_mean_size": 11.8, "mean_absolute_difference_in_changes_between_members_as_percent_of_their_mean_size": 1.5}, "RPBE against r²SCAN+rVV10": {"on_each_member's_sign": {"agree": 3, "disagree": 0}, "on_each_pair's_order": {"agree": 3, "disagree": 0}, "mean_difference": -2.35, "mean_absolute_difference_as_percent_of_the_mean_size": 42.7, "mean_absolute_difference_in_changes_between_members_as_percent_of_their_mean_size": 16.8}}}]}